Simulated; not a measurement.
{"formula": "ScRuAl", "space_group": "Pnma", "property": "Mössbauer parameters", "of": {"nucleus": "99Ru"}, "method": {"name": "r²SCAN", "program": "dft", "known_error": "In our tests its isomer shifts missed 11 measured ones by 0.06 mm/s on average, of a range of 1.9."}, "notes": ["The parameters are for atoms at rest. Velocities are for the γ ray of 89.4 keV. The coupling is eQVzz, for the excited level's tabulated quadrupole moment Q of +231 mb (Stone, IAEA, INDC(NDS)-0833, 2021).", "The isomer shift is against Ru metal, from the density at the nucleus by a straight line that is fitted to the measured shifts of 11 sites. Four of those are complex ions, which we calculated in salts of our own choice. We haven't compared this nucleus's calculated couplings with measured ones."], "caution": "The crystal's structure or ground state is in some doubt; see the notes after the results.", "values": {"sites": {"Ru": {"isomer_shift_mm_per_s": 0.04, "quadrupole_coupling_mm_per_s": -0.49, "Vzz_1e21_V_per_m2": -6.29, "asymmetry": 0.29, "Vzz_axis": "towards a neighbouring Al"}}}, "structure": {"cell": {"a": 6.528, "b": 3.886, "c": 7.96}, "sites": [["Sc", "4c", 0.0336, 0.25, 0.167], ["Ru", "4c", 0.2651, 0.25, 0.8523], ["Al", "4c", 0.1391, 0.25, 0.547]], "relaxed_in": "r²SCAN", "starting_structure": "a calculated one from the Alexandria database"}, "ground_state": {"method": "r²SCAN", "program": "dft", "energy_above_hull_meV_per_atom": 58, "magnetic_order": "none"}, "notes_on_the_results": {"notes": ["By Löwdin's projections, Ru's d orbitals hold 7.73 electrons, and dxy + dx²−y² − (dxz + dyz)/2 − dz² is +0.01, with z along the axis of Vzz. These counts move charge from anions to cations, so they compare only between sites with like neighbours, and to about 0.03 electron. A positive imbalance makes Vzz more positive, but uneven p orbitals, which aren't counted, often outweigh it.", "The remaining notes are on the crystal's structure and ground state.", "Another structure of this formula, one from OQMD in space group I4mm, lies 56 meV per atom below the crystal."]}, "run_times": {"this_property": ["r²SCAN single point with electric field gradients, 2 runs (12 atoms): 10 s (480 k-points) and 25 s (924 k-points) on 16 vCPUs (Intel Xeon).", "r²SCAN single point (12 atoms, 480 k-points): 15 s on 16 vCPUs (Intel Xeon).", "Together these used 13 vCPU-minutes."]}}